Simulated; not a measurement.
{"material": "amorphous Si₅₃Mg₃₁Sr₁₆ oxide", "nominal_atomic_percent": {"Mg": 12.25, "O": 60.47, "Si": 20.95, "Sr": 6.32}, "how_its_cells_were_made": "The learned potential PET-MAD-S 1.6 cooled 6 melts of about 100 atoms (starting temperature 3700 to 4400 K) at 82 to 97 K/ps, with its pressure corrected to DFT's, to 45% of their starting temperature, and then to 300 K in a few ps. VASP, in r²SCAN+rVV10 without spin, then relaxed each glass's atoms and volume at 0 K. Springs kept the hot anions from pairing. So fast a quench leaves more disorder than a real glass has, and the composition may really crystallise or unmix.", "cell": "Number 3 of 6. One cell's values scatter about the glass's.", "atoms_in_the_cell": {"Mg": 13, "O": 61, "Si": 21, "Sr": 6}, "structure": {"method": "A learned potential's quench, last relaxed in r²SCAN+rVV10 by our DFT code.", "cubic_cell_side_angstrom": 10.972, "positions_angstrom": {"Mg": [[6.41, 7.08, 4.79], [9.54, 4.42, 9.55], [8.11, 9.9, 1.19], [9.94, 3.11, 6.68], [1.54, 9.81, 8.03], [4.75, 0.73, 8.01], [7.05, 10.03, 9.55], [1.29, 4.42, 4.78], [1.28, 2.88, 1.61], [10.87, 7.27, 9.41], [9.2, 6.02, 4.54], [6.43, 0.88, 0.74], [0.01, 7.92, 6.49]], "O": [[7.28, 2.74, 4.16], [4.86, 0.65, 6.03], [6.35, 9.83, 0.43], [7.47, 8.47, 3.83], [8.88, 2.94, 8.33], [0.92, 5.08, 1.55], [5.36, 9.89, 8.46], [10.08, 6.47, 0.07], [0.15, 5.27, 8.85], [9.22, 10.58, 7.99], [6.23, 4.51, 5.91], [10.81, 1.61, 1.52], [3.24, 6.43, 0.99], [6.97, 3.72, 9.85], [9.57, 5.75, 2.6], [8.02, 6.8, 6.06], [0.31, 6.16, 4.81], [2.53, 0.41, 8.38], [5.56, 8.44, 6.08], [6.98, 8.0, 8.26], [4.07, 2.27, 9.09], [9.68, 7.56, 7.89], [9.32, 9.86, 2.68], [0.24, 9.86, 6.57], [8.39, 0.96, 1.05], [0.43, 7.53, 2.24], [2.63, 5.64, 3.54], [9.4, 3.31, 0.14], [10.05, 1.34, 6.06], [1.69, 7.78, 7.63], [3.0, 3.82, 1.68], [2.57, 1.41, 5.1], [4.59, 1.28, 0.75], [5.36, 4.9, 8.24], [8.95, 4.2, 5.39], [7.98, 5.69, 8.6], [4.25, 7.53, 8.21], [2.46, 1.14, 2.39], [10.24, 0.81, 10.11], [7.26, 5.45, 3.84], [0.94, 2.84, 3.67], [0.28, 9.37, 9.51], [6.45, 0.65, 2.9], [6.1, 6.01, 10.61], [2.97, 10.04, 0.85], [0.57, 0.12, 3.81], [2.0, 8.09, 4.25], [0.78, 4.01, 6.62], [6.24, 3.06, 1.79], [3.3, 6.49, 5.89], [8.82, 9.53, 10.36], [7.06, 1.08, 9.59], [10.16, 8.2, 4.5], [2.18, 1.5, 10.86], [6.35, 2.51, 7.58], [2.65, 5.35, 8.12], [1.54, 3.02, 8.91], [8.83, 10.21, 5.33], [4.64, 7.49, 3.77], [4.71, 2.39, 3.97], [4.06, 3.18, 6.41]], "Si": [[1.3, 4.41, 8.1], [8.87, 9.19, 4.06], [7.43, 2.44, 8.84], [5.5, 8.5, 7.65], [6.09, 2.19, 3.13], [3.18, 0.66, 0.97], [2.56, 5.33, 1.86], [0.54, 7.47, 3.86], [2.55, 1.77, 9.26], [10.66, 6.18, 1.52], [5.42, 3.75, 7.08], [1.59, 1.33, 3.81], [6.56, 5.23, 9.31], [4.08, 1.88, 5.38], [2.98, 6.8, 7.47], [9.65, 1.73, 0.4], [7.42, 4.21, 4.85], [3.26, 6.97, 4.33], [9.91, 10.31, 9.47], [8.19, 7.05, 7.62], [9.9, 10.79, 6.48]], "Sr": [[4.59, 3.64, 0.02], [5.35, 9.94, 4.2], [9.39, 1.35, 3.59], [0.59, 10.15, 1.53], [7.66, 4.93, 1.41], [4.56, 8.24, 0.16]]}}, "density": {"method": "The volume that VASP's r²SCAN+rVV10 gave after the learned potential's quench.", "known_error": "It was 4% from the measured density (root mean square) in 45 oxide glasses and dense films.", "g_per_cm3": 3.03}, "thermal_conductivity": {"method": "Calculated by the harmonic theory of Allen and Feldman, in r²SCAN+rVV10 without spin, by our plane-wave PAW DFT code. That relaxed the cell's atoms again at its volume, to 0.003 eV/Å, and found its force constants by perturbation theory, at 500 eV and Γ. They were interpolated to 4×4×4 wavevectors, with the long-ranged forces of the Born charges. A mode's diffusivity sums its couplings to the others by the heat flux, and we gave that sum's delta function a Gaussian's standard deviation of 1.3 meV, which is four spacings of the lower half of the modes. The modes have Bose–Einstein statistics, and the structure is frozen at every temperature. Anharmonicity, the long free paths of sound waves, any electrons' heat and a film's interfaces are left out.", "known_error": "It usually reads low, and it failed its check on films. For about 55 bulk oxide glasses at room temperature, it gave a median 0.8 of the measured value, and 0.65 to 1.1 for eight in ten. About a quarter of those were measured as diffusivities, which we multiplied by our own heat capacities. For 19 oxide and nitride films the median was 0.8 too, but that range was 0.5 to 1.6, and it predicted the changes between one laboratory's films no better than assuming none. In–Zn and In–Ga–Zn oxides read 0.45 to 0.75, and no oxide of Hf or Zr could be checked. Other temperatures are nearly unchecked, and the cold values can be much lower still, as Si₃N₄'s was at 100 K.", "at_300_k_w_per_m_k": 0.824, "along_x_y_and_z_at_300_k_w_per_m_k": [0.818, 0.786, 0.868], "by_temperature_w_per_m_k": {"100 K": 0.418, "150 K": 0.58, "200 K": 0.69, "250 K": 0.767, "300 K": 0.824, "400 K": 0.899, "500 K": 0.945, "600 K": 0.974}}, "dielectric_response": {"method": "Perturbation theory in r²SCAN+rVV10 by our DFT code, on a shifted 2×2×2 mesh, with the ions' part from the harmonic modes at Γ. One soft mode can dominate that part in a cell.", "known_error": "These weren't themselves checked against measurements. In 356 oxide cells both constants were a median 2% above those of a method in VASP, whose static constant erred by about 25% against measured oxides. That one was 1.6 to 1.8 times too high for five of nine films with much La or Zr, and only 0.4 to 0.6 of the four highest measured constants, those of Nb₂O₅, SrTa₂O₆, LaLuO₃ and a bismuth borate.", "electronic_dielectric_constant": 2.57, "static_dielectric_constant": 7.56, "mean_born_charges_e": {"Mg": 2.02, "O": -1.72, "Si": 3.04, "Sr": 2.43}}, "run_times": ["r²SCAN+rVV10 relaxation, perturbation theory with a field and Allen–Feldman sums in our DFT code (101 atoms): 509 s on 16 vCPUs (AMD EPYC)."]}